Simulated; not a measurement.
{"formula": "Zr5Al3", "space_group": "P6_3/mcm", "property": "magnetic moments under pressure", "method": {"name": "r²SCAN, from cells of slightly less and more volume with the shape and atoms relaxed, at 0 K", "program": "dft", "known_error": "In our tests of r²SCAN on three strongly magnetic metals, the net moment's fall with pressure was within 12% of the measured one in two of them, but three times too small in YFe₂, and in 29 crystals whose d ln m/d ln V was 1 or more, another meta-GGA found no magnetic order in half, and typically differed by a factor of two in the rest."}, "notes": ["The remaining notes are on the crystal's structure and ground state.", "A real form can lie above another if it is made at high pressure or temperature. DFT can also misrank two forms, as r²SCAN puts rutile above anatase, and hcp Co above bcc."], "caution": "Some of these results are doubtful; see the notes after them.", "values": {"log_moment_slope_with_log_volume": 5.69, "hydrostatic_bulk_modulus_GPa": 95.7}, "structure": {"cell": {"a": 8.322, "c": 5.56}, "sites": [["Zr", "4d", "1/3", "2/3", 0], ["Zr", "6g", 0.2395, 0, 0.25], ["Al", "6g", 0.6071, 0, 0.25]], "relaxed_in": "r²SCAN", "starting_structure": "a calculated one from the Materials Project"}, "ground_state": {"method": "r²SCAN", "program": "dft", "energy_above_hull_meV_per_atom": 61, "magnetic_order": "antiferromagnetic", "kind_of_order_is_decided_in_this_method": false}, "notes_on_the_results": {"notes": ["With 2% less and more volume (steps of 0.02 in ln V), and the shape and atoms relaxed, in the same magnetic order, the pressure changes by +1.99 and −1.84 GPa, which is a bulk modulus of 95.7 GPa. Each 1% of volume changes a by 0.23% and c by 0.55%.", "The integral of the spin density's size, which is 0.07 μB per atom, changes by −12.43% when squeezed and by +10.34% when stretched, so d ln m/d ln V is 5.69.", "Its elastic constants didn't settle whether the structure is mechanically stable, and these results are for it with its symmetry kept.", "The remaining notes are on the crystal's structure and ground state.", "Another structure of this formula, one from the Materials Project in space group I4/mcm, lies 38 meV per atom below the crystal.", "The magnetic order is undecided, since the lowest states are too close to rank with confidence. Only some starts reach its moments, and DFT often gives such a metal moments that the real one lacks, so this one's may not be real."]}, "run_times": {"this_property": ["r²SCAN relaxation in a fixed cell, 7 runs (32 atoms, 180 k-points, spin-polarised): from 1.7 min (3 steps) to 4.3 min (4 steps) on 16 vCPUs (AMD EPYC), summing to 20 min."]}}